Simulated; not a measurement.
{"formula": "Ti5GaGe3", "space_group": "P6_3/mcm", "property": "relaxed structure and formation energy", "method": {"name": "r²SCAN", "program": "dft", "known_error": "On alloys and other crystals with few anions or none in our tests, it missed measured formation enthalpies by 0.05 eV per atom and volumes by 1.5% on average. Its competing phases and elements may have used any of our builds. Put on one zero, their energies agreed within 0.13 meV per atom in nine of ten, but about one magnetic run in fifty ended in another state."}, "notes": ["The hull is built from a list of measured and predicted phases of these elements, in the same method. Most of those were relaxed by a learned potential and then loosely by DFT, which in a few left the potential's cell as it was.", "In our tests the cohesive energies of 22 transition metals missed by 0.4 eV per atom on average, and a compound carries its elements' errors in proportion.", "The states at the Fermi level are averaged over about 0.1 eV.", "A label such as Ti1 counts that element's sites, in the structure's order.", "The formation energy is relative to ω-Ti (lower in r²SCAN than its usual form), α-Ga and diamond Ge.", "Our list of phases has no other structure of this formula, so none was compared."], "caution": "Some of these results are doubtful; see the notes after them.", "structure": {"cell": {"a": 7.796, "c": 5.337}, "sites": [["Ti", "4d", "1/3", "2/3", 0], ["Ti", "6g", 0.277, 0, 0.25], ["Ge", "6g", 0.6141, 0, 0.25], ["Ga", "2b", 0, 0, 0]], "relaxed_in": "r²SCAN", "before_relaxation": {"source": "a guess, made by putting other elements into a known structure and scaling its cell", "space_group": "P6_3/mcm", "cell": {"a": 7.79, "c": 5.426}, "sites": [["Ti", "4d", "1/3", "2/3", 0], ["Ti", "6g", 0.2407, 0, 0.25], ["Ge", "6g", 0.6025, 0, 0.25], ["Ga", "2b", 0, 0, 0]]}}, "values": {"formation_energy_eV_per_atom": -0.683, "energy_above_hull_meV_per_atom": 18, "cohesive_energy_eV_per_atom": 4.89, "band_gap_eV": 0.0, "states_at_fermi_level_per_eV_per_atom": 0.6, "unenhanced_sommerfeld_coefficient_mJ_per_K2_per_mol_of_atoms": 1.42, "density_g_per_cm3": 6.23, "volume_Å3_per_atom": 15.61, "magnetic_order": "antiferromagnetic", "kind_of_order_is_decided_in_this_method": false, "net_moment_μB_per_formula_unit": 0.0, "dimensions_of_bonding": 3, "is_polar": false, "nearest_neighbours_Å": {"Ti–Ga": 2.54, "Ti–Ge": 2.63, "Ti–Ti": 2.67}, "neighbours": {"Ti1": "8 Ti (2 at 2.67 and 6 at 3.14 Å) and 6 Ge at 2.76 Å", "Ti2": "2 Ga at 2.54 Å, 5 Ge (1 at 2.63, 2 at 2.69 and 2 at 2.80 Å) and 8 Ti (4 at 3.14 and 4 at 3.43 Å)", "Ge": "9 Ti at 2.63 to 2.80 Å", "Ga": "6 Ti at 2.54 Å and 2 Ga at 2.67 Å"}, "shortest_distances_of_other_pairs_Å": {"Ge–Ge": 3.21, "Ge–Ga": 3.29}, "lowest_mixture_of_other_formulas": [{"formula": "Ti5Ge3", "space_group": "P6_3/mcm", "share_of_atoms": 0.533, "formation_energy_eV_per_atom": -0.75, "structure_is_from": "the Materials Project"}, {"formula": "Ti5Ge4", "space_group": "Pnma", "share_of_atoms": 0.3, "formation_energy_eV_per_atom": -0.737, "structure_is_from": "the Materials Project"}, {"formula": "TiGa2", "space_group": "I4_1/amd", "share_of_atoms": 0.167, "formation_energy_eV_per_atom": -0.483, "structure_is_from": "the Materials Project"}], "energy_above_that_mixture_meV_per_atom": 18}, "notes_on_the_results": {"notes": ["DFT reaches this structure both by itself and after a learned potential has taken the relaxation's first steps. No distortion of lower symmetry was looked for, except any that an order of spins or orbitals brings, so the crystal may be unstable against one.", "The magnetic order is undecided, since the lowest states are too close to rank with confidence. Only some starts reach its moments, and DFT often gives such a metal moments that the real one lacks, so this one's may not be real."]}, "run_times": {"relaxation_and_ground_state": ["The learned potential PET-MAD, first guess at the structure, which DFT may not use (18 atoms): 13 s on 4 vCPUs (AMD EPYC).", "r²SCAN single point, 7 runs (18 atoms): from 10 s (175 k-points, light settings) to 90 s (175 k-points, spin-polarised, light settings) on 4 vCPUs (Intel Xeon), summing to 5.2 min.", "r²SCAN single point, 23 runs: from 6 s (18 atoms, 441 k-points) to 85 s (36 atoms, 144 k-points, spin-polarised, light settings) on 16 vCPUs, summing to 14 min.", "r²SCAN relaxation, 6 runs: from 7 s (18 atoms, 80 k-points, 5 steps) to 2.1 min (36 atoms, 100 k-points, spin-polarised, 5 steps) on 16 vCPUs, summing to 5.7 min.", "r²SCAN single point with band energies (36 atoms, 245 k-points, bands at 60 k-points, spin-polarised): 1.8 min on 16 vCPUs (AMD EPYC).", "Together these used 6.0 vCPU-hours."]}}